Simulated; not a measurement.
{"formula": "Hf5Si4", "space_group": "P4_12_12", "property": "core-level shift in X-ray photoemission", "of": {"line": "Hf 4f", "reference": "hafnium, in space group 194"}, "method": {"name": "r²SCAN without spin–orbit coupling, with a core electron lifted to the Fermi level on one atom in a supercell of 72 atoms, and the valence electrons relaxed (ΔSCF). Our own script subtracts the reference crystal's result", "program": "VASP 6.6.1", "known_error": "In our tests on 43 lines of metals it missed the measured shifts by 0.3 eV on average, and Pd's and Pt's in intermetallics were about 0.6 too high."}, "notes": ["The sites of Hf are numbered as the structure lists them, and a value without a site is the mean over its atoms.", "A positive shift is a higher binding energy than the reference's. The initial-state part is from the level's depth in the ground state, and the screening part is positive where the hole is screened less well than in the reference. Satellites, vibrations and surfaces are left out.", "The level's depth is from the crystal's own cell, and the screening part from two runs of the supercell with the same settings, with the hole and without. There the hole's atom is a species of its own, and the others may have softer PAW files.", "The reference was calculated at its measured structure."], "caution": "The crystal's structure or ground state is in some doubt; see the notes after the results.", "structure": {"cell": {"a": 7.036, "c": 12.838}, "sites": [["Hf", "4a", 0.1745, 0.1745, 0], ["Hf", "8b", 0.0007, 0.8533, 0.1235], ["Hf", "8b", 0.002, 0.6524, 0.7165], ["Si", "8b", 0.0484, 0.3016, 0.8132], ["Si", "8b", 0.1464, 0.7958, 0.9271]], "relaxed_in": "r²SCAN", "starting_structure": "a calculated one from the Materials Project"}, "values": {"binding_energy_from_the_fermi_level_eV": 13.87, "binding_energy_shift_eV": -0.33, "initial_state_part_eV": -0.44, "screening_part_eV": 0.11, "binding_energy_from_the_fermi_level_by_site_eV": {"Hf1": 13.34, "Hf2": 13.55, "Hf3": 14.46}, "binding_energy_shift_by_site_eV": {"Hf1": -0.86, "Hf2": -0.65, "Hf3": 0.27}, "initial_state_part_by_site_eV": {"Hf1": -1.02, "Hf2": -0.79, "Hf3": 0.2}, "screening_part_by_site_eV": {"Hf1": 0.15, "Hf2": 0.14, "Hf3": 0.06}, "counted_from": "the Fermi level", "reference_counted_from": "the Fermi level"}, "ground_state": {"method": "r²SCAN", "program": "our DFT code", "energy_above_hull_meV_per_atom": 6, "magnetic_order": "none"}, "notes_on_the_results": {"notes": ["The remaining notes are on the crystal's structure and ground state.", "Learned potentials relaxed some other structures of this formula and put them higher, and DFT didn't calculate them, so one may still be lower."]}, "run_times": {"this_property": ["VASP, r²SCAN ground state with its core levels, 2 runs: 29 s (2 atoms, 5,733 k-points) and 6.3 min (36 atoms, 150 k-points) on 16 vCPUs.", "VASP, r²SCAN ΔSCF core-level binding energy from a ground state and a core-hole run, 4 runs: from 8.0 min (36 atoms, 48 k-points) to 3.0 h (72 atoms, 36 k-points) on 16 vCPUs, summing to 5.2 h.", "Together these used 86 vCPU-hours.", "Its runs, timed or not, include those on its reference."]}}